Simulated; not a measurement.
{"property": "migration barrier, by several methods", "host": "InGaZnO4", "host_structure": "ordered crystalline", "defect": "interstitial H", "charge": 1, "unpaired_electrons": 0, "definition": "The highest point of the lowest path that was found on which the guest can travel without end in at least one direction, counted from the defect's lowest form (a form is a relaxed local minimum), at a fixed charge and spin. As for diffusion in equilibrium, the path needn't pass through that form, though a guest that starts there has to get out of it first. The guest may take a host atom's site while that atom stays beside it (within 3.3 Å for the lowest form, unless the path has a lower one, and about 4.6 Å on the way, or 0.3 Å more in the larger cell). It leaves out the energy to form the defect, and any trapping at others. That path is r²SCAN's, for travel along [0 1 0]. A rough first look in r²SCAN tried the charges +1 and −1, and set aside −1, for which it had no lowest form that held its carriers. This one was taken as the only one left. It needn't be the stable one at a given Fermi level.", "in_every_method": "The structures are r²SCAN's, in fixed supercells on the host's r²SCAN lattice, and the other methods' values are at those. A method shares the doubts of those that it builds on. There is no zero-point, thermal or spin–orbit term, and the two functionals have no added dispersion term. The values are for supercells with no spin polarisation, and a state with opposite moments on two parts of the defect can be lower. A charged cell has a uniform background, and no correction, which would nearly cancel in a barrier.", "check_against_measurements": "The only measured barriers of interstitials in oxides were of H, Li and He in TiO₂, SnO₂ and In₂O₃. The methods agreed far better with each other than with those. The search can miss a lower form or path, which no later method would mend, and a measured barrier can include trapping or be along a harder direction.", "methods": [{"method": "r²SCAN", "program": "dft", "how": "Plane-wave PAW DFT, on the host's r²SCAN lattice, with the supercell fixed and all atoms free. Forms were relaxed from many starts and joined by climbing-image elastic bands, in r²SCAN at 420 eV, in 84 sites with one mean-value k-point. The search then went on from its low forms and hops in 252 sites with one mean-value k-point. In all it took 120 relaxations and 118 bands in r²SCAN. r²SCAN's barrier is from single points on the deciding structures, at 520 eV with 2×2×2 k-points. Those runs were made earlier, and aren't among the times below.", "known_error": "It missed 5 measured barriers in oxides by 0.42 eV on average (at worst 1.16 too low).", "barrier_eV": 0.38}, {"method": "HSE06", "program": "dft", "how": "r²SCAN's value, plus the change from r²SCAN to HSE06 in self-consistent single points, in 84 sites at 520 eV with one mean-value k-point.", "known_error": "It missed 5 measured barriers in oxides by 0.44 eV on average (at worst 1.17 too low).", "barrier_eV": 0.39}, {"method": "RPA+ on r²SCAN's orbitals", "program": "dft", "how": "r²SCAN's value, plus the change from r²SCAN to exact exchange with random-phase correlation and a local short-range correction, evaluated once on r²SCAN's orbitals. That is for the whole cell of 84 sites at 500 eV, without the cores' correlation, at the one k-point (½, ½, 0).", "known_error": "It missed 5 measured barriers in oxides by 0.47 eV on average (at worst 1.16 too low). Another k-point moved its change by up to 0.24 eV in a test with a small gap, and by 0.03 or less in four others.", "barrier_eV": 0.46, "each_run_with_its_scf": ["21.4 minutes on 32 vCPUs, with 21 GiB", "20.0 minutes on 32 vCPUs, with 21 GiB"]}, {"method": "RPA+ on HSE06's orbitals", "program": "dft", "how": "HSE06's value, plus the change from HSE06 to exact exchange with random-phase correlation and a local short-range correction, evaluated once on HSE06's orbitals. That is for the whole cell of 84 sites at 500 eV, without the cores' correlation, at the one k-point (½, ½, 0).", "known_error": "It missed 5 measured barriers in oxides by 0.47 eV on average (at worst 1.16 too low). Other k-points moved its change by up to 0.05 eV in five hops in Si and Ge.", "barrier_eV": 0.45, "each_run_with_its_scf": ["25.8 minutes on 32 vCPUs, with 36 GiB", "29.2 minutes on 32 vCPUs, with 36 GiB"]}, {"method": "CCSD(T) embedded in RPA+", "program": "dft", "how": "The value in RPA+ on HSE06's orbitals, plus the change when coupled cluster with singles, doubles and perturbative triples replaces it for 52 electrons on and around 1 H, 4 O and 2 Zn, in the same cell and at the same k-point. It keeps about 8 to 11 virtual natural orbitals for each occupied one, with an MP2 correction for more. The rest of the crystal stays in RPA+.", "known_error": "It missed 5 measured barriers in oxides by 0.46 eV on average (at worst 1.13 too low). A larger region or more virtual orbitals moved it by up to 0.03 eV in five simple closed-shell hops.", "barrier_eV": 0.43, "each_run_with_its_scf_and_rpa": ["53.5 minutes on 32 vCPUs, with 36 GiB", "52.6 minutes on 32 vCPUs, with 36 GiB"]}], "warnings_in_those_runs": {"correlation_precision": "With these settings, the correlated method runs partly below double precision."}, "structures": {"about": "r²SCAN's places in the smaller cell, in Å, of the atoms near the change, at the minimum and then at the saddle, where like atoms are paired by nearness. The saddle needn't lie beside the minimum, so the arrows needn't show a single hop, and an atom's periodic image may be nearer to the guest than the place that is shown. A star marks CCSD(T)'s region.", "unit_cell_ang": [[5.758, 0.0, 0.0], [0.0, 3.296, 0.0], [-2.003, 0.0, 8.598]], "supercell_ang": [[3.755, 0.0, 8.598], [-5.758, 9.887, 0.0], [-5.758, -9.887, 0.0]], "atoms": ["H* 0.00 0.00 0.00 → -0.35 0.75 0.20", "O* 0.12 -0.01 -0.96 → 0.04 0.15 -0.85", "O* -0.90 1.59 1.09 → -0.84 1.48 1.00", "Zn* -0.96 1.78 -0.91 → -1.02 1.83 -1.22", "O* -0.90 -1.61 1.10 → -0.91 -1.67 1.16", "O* 1.96 -0.01 0.97 → 1.98 -0.04 1.02", "Zn* -0.96 -1.79 -0.91 → -0.89 -1.64 -0.84", "Ga 2.06 -0.01 -0.98 → 1.93 0.01 -0.92", "In 0.05 -0.01 2.31 → 0.09 -0.10 2.30", "O 0.13 3.32 -1.29 → 0.13 3.35 -1.30", "O -2.88 1.65 -1.19 → -2.93 1.65 -1.20", "In 0.05 3.29 2.09 → 0.07 3.27 2.05", "In -2.83 1.64 2.09 → -2.83 1.60 2.08"]}, "run_times": ["r²SCAN single point, in the DFT code, 2 runs (85 atoms): 10 to 12 s each on 16 vCPUs (AMD EPYC).", "HSE06 single point, in the DFT code, 2 runs (85 atoms): 40 to 55 s each on 16 vCPUs (AMD EPYC).", "RPA+ single point on r²SCAN's orbitals, in the DFT code, 2 runs (85 atoms): 1,204 to 1,284 s each on 32 vCPUs (AMD EPYC).", "RPA+ single point on HSE06's orbitals, in the DFT code, 2 runs (85 atoms): 1,549 to 1,755 s each on 32 vCPUs (AMD EPYC).", "CCSD(T) within RPA+ single point on HSE06's orbitals, in the DFT code, 2 runs (85 atoms): 3,156 to 3,214 s each on 32 vCPUs (AMD EPYC)."]}